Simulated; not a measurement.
{"formula": "CuTe", "space_group": "Pmmn", "property": "the elastic constants, and the bulk, shear and Young's moduli, in HSE06+D3", "method": {"name": "small strains in HSE06, starting from the crystal as relaxed in HSE06+D3", "program": "dft", "run_in": "HSE06+D3", "as_run": ["The DFT code strained the relaxed crystal in HSE06+D3. Its stresses are corrected for a coarse k-mesh by runs of r²SCAN+rVV10. r²SCAN+rVV10 has next to no gap there, so a second coarse mesh checks that correction."], "by_quantity": ["bulk modulus: HSE06+D3, Hill's mean"], "in_general": "The crystal is relaxed in HSE06, with D3 dispersion if its ground state is in HSE06+D3 or has layers, chains or molecules, and strained slightly along each independent direction, in its magnetic order. Each cell's atoms are relaxed on a coarse k-mesh, and r²SCAN's change of stress on a fine one corrects for that, except in magnetic, correlated or nearly gapless insulators. The moduli are Hill's means at 0 K. The DFT code relaxes the crystal and each strained cell's atoms, and gives the stresses. Our own scripts combine them and fit the constants.", "caveats": ["Those differ slightly, which adds to the error of any difference between the runs, and can by itself fail a check."]}, "notes": ["The DFT code strained the relaxed crystal in HSE06+D3. Its stresses are corrected for a coarse k-mesh by runs of r²SCAN+rVV10. r²SCAN+rVV10 has next to no gap there, so a second coarse mesh checks that correction."], "values": {"bulk_modulus_in_HSE06+D3_in_GPa": 51, "shear_modulus_in_HSE06+D3_in_GPa": 31, "Young's_modulus_in_HSE06+D3_in_GPa": 78}, "structure": {"origin_choice": 2, "cell": {"a": 3.026, "b": 4.043, "c": 6.697}, "sites": [["Cu", "2a", 0.25, 0.25, 0.0513], ["Te", "2b", 0.25, 0.75, 0.29]], "relaxed_in": "HSE06+D3", "starting_structure": "a measured one from the Crystallography Open Database"}, "notes_on_the_results": {"notes": ["Elastic constants in GPa (atoms relaxed under strains of about 2%, x along a and y in the plane of a and b): C₁₁ = 144, C₁₂ = 31.1, C₁₃ = 21.1, C₂₂ = 112, C₂₃ = 32.3, C₃₃ = 61.7, C₄₄ = 43.4, C₅₅ = 21.9, C₆₆ = 24.5.", "A polycrystal, by Hill's mean: bulk modulus 50.9 GPa, shear modulus 31.3 GPa, Young's modulus 78.0 GPa, Poisson's ratio 0.24.", "With 490 k-points on the coarse mesh in place of 360, the bulk and shear moduli are 50.9 and 31.3 GPa, and single strains' stiffnesses move by up to 8%.", "Held at HSE06+D3's lattice and not its own, and with its atoms relaxed, r²SCAN+rVV10 gives a bulk modulus of 62.1 GPa and a shear modulus of 30.4 GPa."], "on_the_method": {"caveats": ["With 490 k-points on the coarse mesh in place of 360, the bulk and shear moduli are 50.9 and 31.3 GPa, and single strains' stiffnesses move by up to 8%."]}}, "run_times": {"this_calculation": ["r²SCAN+rVV10 relaxation in a fixed cell for the elastic constants, 7 runs (4 atoms, 4,752 k-points): from 39 s (4 steps) to 6.0 min (5 steps) on 16 vCPUs, summing to 15 min.", "HSE06+D3 relaxation in a fixed cell for the elastic constants, 6 runs (4 atoms, 360 k-points): from 3.0 min (3 steps) to 4.5 min (4 steps) on 16 vCPUs, summing to 22 min.", "r²SCAN+rVV10 single point for the elastic constants, 12 runs (4 atoms): from 5 s (360 k-points) to 7 s (490 k-points) on 4 vCPUs (AMD EPYC), summing to 69 s.", "r²SCAN+rVV10 single point for the elastic constants, 6 runs (4 atoms, 4,752 k-points): 15 to 51 s each on 16 vCPUs, summing to 2.9 min.", "HSE06+D3 single point for the elastic constants, 6 runs (4 atoms, 490 k-points): 1.7 to 2.8 min each on 16 vCPUs, summing to 14 min.", "Together these used 14 vCPU-hours."]}}